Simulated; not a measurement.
{"formula": "Fe3Co3Ni2", "space_group": "Immm", "property": "optical response and colour of a metal", "method": {"name": "r²SCAN", "program": "dft", "known_error": "In our tests on 21 metals, its reflectance near 633 nm missed the measured one by 4 percentage points in the median, but by 19 to 28 in copper, TiN and AuAl₂, and in an earlier test by 38 in VN."}, "notes": ["The spectrum is that of independent particles, without local fields or spin–orbit coupling. The free electrons' damping isn't calculated, but taken as 0.1 eV. The transitions between bands are smeared by 0.1 eV, and their lifetimes, which would smooth peaks and dips, are left out.", "A reflectance is a flat surface's at normal incidence, and the colour is that of its mirror reflection in daylight. They and ε are means over polarisations. The film is free-standing and has that mean ε, and the sunlight is AM1.5G. The sphere is far smaller than the wavelength, and a value for a range is a mean over photon energy. The dip is the lowest clear local minimum from 390 to 750 nm, and its place is only rough.", "These are the figures of the magnetic order that is given, and can change much with that order. The plasma energy and colour can be far off if the moments are false.", "The lowest plasmon is taken as the first energy at which ε₁ rises through zero with an ε₂ under 2, or under 5 if that zero is sharp. The strongest peak of energy loss can lie far higher. Over 8 eV ε₁ often grazes zero, so the plasmon can be many eV wide, and another zero could have counted. Its energy hasn't been tested against measurement.", "The remaining notes are on the crystal's structure and ground state.", "r²SCAN puts the magnetic metals Cr, Fe and Co too low in energy beside many of their compounds, so one that has been made can seem unstable, most of all where that element is among its competing phases.", "r²SCAN can give a metal moments that are too large, or that the real one lacks, and can choose the wrong order."], "values": {"unscreened_plasma_energy_of_free_electrons_eV": 6.43, "least_unscreened_plasma_energy_over_polarisations_eV": 6.31, "polarisation_of_plasmon_and_onset": "none, as they are those of the mean ε", "lowest_plasmon_eV": 15.25, "interband_onset_eV": null, "reflectance_percent": {"450 nm": 55, "550 nm": 54, "633 nm": 56, "650 nm": 57}, "permittivity_at_633_nm": {"ε1": -2.4, "ε2": 20}, "dip_in_reflectance": {"wavelength_nm": 510, "reflectance_percent": 53}, "interband_ε2": {"0.5 eV": 24, "0.75 eV": 20, "1 eV": 28, "1.25 eV": 31, "1.5 eV": 25, "2 eV": 20, "3 eV": 19, "5 eV": 4.5}, "plasmonic_quality_−ε1/ε2_at_633_nm": 0.12, "colour_CIELAB": {"L*": 79, "a*": 2, "b*": 0, "C*": 2}, "sunlight_absorbed_by_an_opaque_piece_percent": 36, "daylight_through_a_10_nm_film_percent": 22, "width_of_hyperbolic_range_eV": 0.0, "absorption_of_a_small_sphere_in_water_um2_per_um3": {"400 to 700 nm": 13, "700 to 1350 nm": 5.0}, "mean_interband_ε2_from_800_to_2500_nm": 26}, "structure": {"cell": {"a": 2.901, "b": 3.95, "c": 15.655}, "sites": [["Fe", "2a", 0, 0, 0], ["Fe", "4j", 0.5, 0, 0.3724], ["Co", "2c", 0.5, 0.5, 0], ["Co", "4j", 0.5, 0, 0.126], ["Ni", "4i", 0, 0, 0.2509]], "relaxed_in": "r²SCAN", "starting_structure": "a calculated one from the Alexandria database"}, "ground_state": {"method": "r²SCAN", "program": "dft", "energy_above_hull_meV_per_atom": 38, "magnetic_order": "ferromagnetic"}, "notes_on_the_results": {"notes": ["The free electrons' plasma energy is 6.43 eV (6.4 along a, 6.6 along b and 6.3 along c). The mean ε₁ first rises through zero at 6.68 eV, but with an ε₂ of 3.0 that is too damped to count as a plasmon. With such a loss a zero counts only if its width is under a fifth of its energy, and this one's width is 1.38 eV. The lowest zero that is sharp, or has little loss, is the plasmon at 15.25 eV. By axis, the lowest plasmons are: 6.70 eV along a, none under 8 eV (a zero at 6.69 eV is too damped) along b and none under 8 eV (a zero at 2.18 eV is too damped) along c.", "Up to 8 eV, the mean ε₂ of the transitions between bands has local peaks of 32 at 1.2 eV and 6.3 at 7.2 eV. It is already over 1 at 0.3 eV, the lowest energy that is looked at, so no onset is given. A clear window, in which it stays under 1 just above the plasmon, is looked for only where the plasmon lies under 5 eV.", "The absorption of a small sphere of it in water has no strong, clear peak between 0.5 and 5 eV, but rises to 115 μm² per μm³ by 5 eV. The sphere's plasmon needs ε₁ near −3.5 and a small ε₂.", "From 2.19 eV to 2.61 eV, ε₁ is negative for one polarisation and positive for another, and that is the widest of several such stretches. But to count as hyperbolic it has to be larger in size than ε₂ in both, and no such range is 0.05 eV wide. Within that stretch it comes nearest at 2.48 eV, where ε is −1.2 + 20i along a, −0.63 + 19i along b and 1.2 + 20i along c."]}, "run_times": {"this_property": ["r²SCAN single point with independent-particle optics (8 atoms, 1,200 k-points, 300-point k-mesh for the optics, 147 bands, k·p interpolation between the k-points, spin-polarised): 93 s on 16 vCPUs (AMD EPYC)."]}}